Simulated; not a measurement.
{"formula": "CuAlO2", "space_group": "R-3m", "property": "Seebeck coefficient against doping and temperature", "of": {"carriers": "electrons"}, "method": {"name": "Boltzmann equation at a constant relaxation time, on HSE06's bands with spin–orbit coupling, as our own script fitted them to its levels and r²SCAN's", "program": "The DFT code and BoltzTraP2 26.3.1", "known_error": "In our only tests with gaps over 1 eV in r²SCAN, on three oxides and TiCoSb, whose gaps reach 2.2 eV, it fell short of all 14 measured coefficients, typically by a third."}, "notes": ["BoltzTraP2 interpolated the bands from 493 k-points that symmetry leaves distinct, and misses further points near the edges by about 1 meV.", "Each mass is that of one parabolic band with as many electrons and the same conductivity or Seebeck coefficient.", "The values without an axis are for grains of all orientations side by side.", "While one sign of carrier conducts, the coefficient depends on how the relaxation time changes with energy, and not on its length. The second set of values has scattering in proportion to the density of states, which in doped crystals missed measurements by more, nearly always falling short, and sometimes had the wrong sign.", "Doping only moves the Fermi level in the static crystal's bands, which is crude at 10²¹ per cm³. Phonon drag and polarons are left out, and whether the crystal can be so doped or so heated isn't calculated.", "The remaining notes are on the crystal's structure and ground state.", "r²SCAN puts Cu's and Ag's filled d levels too high, so such a compound's gap is typically 0.8 to 1.5 eV too narrow, and can close."], "structure": {"cell": {"a": 2.845, "c": 16.943}, "sites": [["Cu", "3a", 0, 0, 0], ["Al", "3b", 0, 0, 0.5], ["O", "6c", 0, 0, 0.1098]], "relaxed_in": "r²SCAN", "starting_structure": "a calculated one from the Materials Project"}, "values": {"net_doping_per_cm3": [1e+18, 1e+19, 1e+20, 1e+21], "seebeck_coefficient_microvolt_per_K": {"300 K": [-465, -270, -106, -62], "600 K": [-567, -371, -190, -110], "900 K": [-652, -456, -271, -151]}, "seebeck_coefficient_with_scattering_by_density_of_states_microvolt_per_K": {"300 K": [-412, -220, -70, 12], "600 K": [-502, -306, -126, -4], "900 K": [-557, -360, -170, -30]}, "seebeck_coefficient_by_axis_microvolt_per_K": {"a": {"300 K": [-462, -268, -103, -80], "600 K": [-567, -371, -193, -132], "900 K": [-667, -470, -288, -174]}, "c": {"300 K": [-466, -272, -108, -49], "600 K": [-567, -370, -189, -92], "900 K": [-643, -446, -259, -132]}}, "conductivity_over_relaxation_time_1e18_per_ohm_m_s": {"300 K": [0.04, 0.4, 3.8, 34], "600 K": [0.038, 0.38, 3.7, 33], "900 K": [0.036, 0.36, 3.5, 32]}, "conductivity_over_relaxation_time_by_axis_1e18_per_ohm_m_s": {"a": {"300 K": [0.023, 0.23, 2.2, 21], "600 K": [0.022, 0.21, 2.1, 21], "900 K": [0.021, 0.21, 2.1, 21]}, "c": {"300 K": [0.074, 0.73, 7.2, 59], "600 K": [0.071, 0.71, 6.9, 56], "900 K": [0.066, 0.65, 6.4, 53]}}, "fermi_level_above_the_conduction_band_bottom_eV": {"300 K": [-0.07, -0.01, 0.09, 0.34], "600 K": [-0.21, -0.08, 0.06, 0.31], "900 K": [-0.37, -0.19, 0.01, 0.28]}, "conductivity_mass_in_electron_masses": {"300 K": [0.7, 0.71, 0.74, 0.84], "600 K": [0.74, 0.74, 0.76, 0.85], "900 K": [0.79, 0.79, 0.8, 0.89]}, "seebeck_mass_in_electron_masses": {"300 K": [0.8, 0.8, 0.83, 2.1], "600 K": [0.88, 0.89, 0.95, 2.0], "900 K": [1.1, 1.2, 1.2, 2.0]}, "highest_power_factor_over_relaxation_time_1e10_W_per_m_K2_s": {"300 K": 13, "600 K": 40, "900 K": 72}, "doping_at_that_power_factor_per_cm3": {"300 K": 1e+21, "600 K": 1e+21, "900 K": 1e+21}, "seebeck_coefficient_at_that_power_factor_microvolt_per_K": {"300 K": -62, "600 K": -110, "900 K": -151}, "with_a_coefficient_of_at_least_100_microvolt_per_K": {"highest_power_factor_over_relaxation_time_1e10_W_per_m_K2_s": {"300 K": 4.3}, "doping_at_that_power_factor_per_cm3": {"300 K": 7e+19}, "seebeck_coefficient_at_that_power_factor_microvolt_per_K": {"300 K": -128}}, "gap_of_these_bands_eV": 3.48}, "ground_state": {"method": "r²SCAN", "program": "dft", "energy_above_hull_meV_per_atom": 0, "magnetic_order": "none"}, "notes_on_the_results": {"notes": ["The bands are r²SCAN's, corrected by a fit to HSE06's own levels at 76 k-points. Near the edges the fit misses a point that is left out of it by about 2 meV, on average.", "The bands have a gap of 3.48 eV, against a gap of 2.24 eV in r²SCAN with spin–orbit coupling.", "Within 0.3 eV of their bottom, the conduction bands have minima at Γ (one valley).", "The highest power factor is sought among the dopings of 10¹⁷ to 10²¹ per cm³ that give the coefficient the carriers' own sign, and leave the Fermi level within 0.5 eV of the gap. At 300, 600 and 900 K it is still rising at one of those limits. At 300 K its coefficient is under 100 μV/K in size, so the carriers' own conduction of heat would leave a poor thermoelectric."]}, "run_times": {"this_property": ["r²SCAN+SOC single point with band energies, 5 runs (4 atoms, 256 k-points): from 12 s (bands at 28 k-points) to 23 s (bands at 132 k-points) on 4 vCPUs, summing to 80 s.", "r²SCAN+SOC single point with band energies (4 atoms, 256 k-points, bands at 296 k-points): 11 s on 16 vCPUs (Intel Xeon).", "Gaussian-process model of a hybrid's correction to the bands, 3 runs: 1 to 2 s each on 4 vCPUs (Intel Xeon), summing to 5 s.", "HSE06+SOC single point with band energies, 2 runs (4 atoms, 196 k-points, light settings): 2.7 min (bands at 20 k-points) and 4.2 min (bands at 28 k-points) on 16 vCPUs.", "BoltzTraP2, band interpolation and Boltzmann transport (4 atoms, 2 bands, 493 irreducible k-points): 14 s on 4 vCPUs (Intel Xeon).", "BoltzTraP2, band interpolation and search for valleys (4 atoms, 2 bands, 493 irreducible k-points): 11 s on 4 vCPUs (Intel Xeon).", "Together these used 2.0 vCPU-hours."]}}